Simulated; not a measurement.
{"formula": "Cs3IO5", "space_group": "Cmcm", "property": "point defect", "of": {"defect": "S on O's site", "site": ["O", "8g", 0.1921, 0.7481, 0.25]}, "method": {"name": "HSE06 supercell at one k-point, with the atoms held where r²SCAN left them after a search in PBEsol, and corrected for its size", "program": "VASP 6.6.1, with our DFT code for the band gap and the permittivities, and pydefect 0.10.1 for the correction"}, "notes": ["VASP then ran HSE06 on four of the defect's structures and on the perfect cell, with the atoms held. Those are the states that were stable in r²SCAN or might become so, and the hybrid hasn't tested any other charge. The valence-band top is the perfect cell's highest level, moved by r²SCAN's step from its k-point to the true top, and the gap of 4.0 eV is HSE06's by our DFT code. These values leave out spin–orbit coupling, which hardly changes the ground state's gap.", "An electron that might trap itself beside it wasn't sought. Only the nearest neighbours are listed, so longer bonds may be left out.", "The remaining notes are on the crystal's structure and ground state.", "The gap in r²SCAN is typically 20 to 30% too narrow, by our tests."], "caution": "Some of these results are doubtful; see the notes after them.", "values": {"host_band_gap_eV": 3.98, "stable_charges": null, "transition_levels": [{"charges": "+1/0", "above_valence_band_eV": 1.69, "below_conduction_band_eV": 2.29}, {"charges": "0/-1", "above_valence_band_eV": null, "below_conduction_band_eV": null}, {"charges": "-1/-2", "above_valence_band_eV": null, "below_conduction_band_eV": null}]}, "structure": {"cell": {"a": 9.696, "b": 8.817, "c": 9.321}, "sites": [["Cs", "4c", 0, 0.2008, 0.25], ["Cs", "8e", 0.2711, 0, 0], ["I", "4c", 0, 0.7415, 0.25], ["O", "4c", 0, 0.5339, 0.25], ["O", "8f", 0, 0.1685, 0.5722], ["O", "8g", 0.1921, 0.7481, 0.25]], "relaxed_in": "r²SCAN", "starting_structure": "a calculated one from the Materials Cloud three-dimensional crystals database, as copied in the data set Massive Atomic Diversity"}, "ground_state": {"method": "r²SCAN", "program": "our DFT code", "energy_above_hull_meV_per_atom": 0, "magnetic_order": "none"}, "notes_on_the_results": {"notes": ["Charges from +2 to −2 were calculated, in a supercell of 54 atoms whose images lie 9.7 Å apart. There, at one mean-value k-point, away from Γ, VASP relaxed 20 defect structures with PBEsol, and then, with r²SCAN, the best at each charge that the defect held. A relaxation stops, often at its first step in the second functional, once it is predicted to gain under 4 meV more in the first or 8 meV in the second, and that gain is counted. One that runs out of steps may have up to 50 meV left. The size correction (after Kumagai and Oba) uses a static permittivity of 7.9 to 9.3 by axis. Of three sites it is on the one that is lowest at a charge of 0, by 0.00 and 0.08 eV in PBEsol. Its other charges were started only there, and on another site its levels may differ.", "The study in r²SCAN has these doubts. At a charge of −1, but for the move of the conduction-band bottom to HSE06's, electrons are bound hardly more deeply than in the perfect crystal, if at all, and may lie on the host. So that charge isn't counted. Whether a charge more negative than 0 is stable isn't known, since that turns on an energy that this method can't give. The hybrid ran only on its structures, so a level beside a charge of −1 isn't settled here either.", "As the Fermi level rises through the gap, the defect's charge seems to go from +1 to 0, then −1, then −2. (+1/0) lies 1.69 eV above the valence-band top and 2.29 eV below the conduction-band bottom. (0/−1) isn't settled, and came out 3.21 eV above the valence-band top and 0.77 eV below the conduction-band bottom. (−1/−2) isn't settled, and came out 3.97 eV above the valence-band top and 0.01 eV below the conduction-band bottom.", "Counting from the valence-band top, the study from r²SCAN's energies, in the same gap, has (+1/0) at 1.65 eV; (0/−1) at 3.15 eV; (−1/−2) at 3.84 eV. Not all of that study's levels are settled.", "At a charge of 0, it has 1 O at 1.67 Å, where O had 1 I at 1.86 Å (of which 1 I is now 2.64 Å away), and lies 0.7 Å off the site, and 2 O atoms have moved 0.9 to 1.1 Å off their sites. At a charge of −1, with one unpaired electron and 95% of the atoms' spin on four O and one I, it has 1 O at 1.66 Å, where O had 1 I at 1.86 Å (of which 1 I is now 2.64 Å away), and lies 0.7 Å off the site, and 2 O atoms have moved 0.9 to 1.1 Å off their sites. At a charge of +1, with one unpaired electron and 94% of the atoms' spin on one S and one O, it has 1 O at 1.56 Å, where O had 1 I at 1.86 Å (of which 1 I is now 2.89 Å away), and lies 1.0 Å off the site, and 2 O atoms have moved 1.0 to 1.2 Å off their sites. At a charge of −2, it has 1 I at 2.67 Å and 5 Cs at 3.10 to 3.42 Å, where O had 1 I at 1.86 Å and 5 Cs at 3.01 to 3.31 Å, and lies 0.6 Å off the site, and 2 O atoms have moved 0.9 Å off their sites.", "That near the conduction-band bottom, and at so high a charge, (−1/−2) may not lie in the gap at all, given the error of the correction for the cell's size.", "HSE06 often makes so wide a gap too narrow, by a few tenths of an eV or, in the widest, by over 2 eV, so levels may lie further from one edge or both than is given, and one just inside the true gap may be missed."], "on_the_method": {"known_error": "This sort of defect wasn't checked systematically, but donors' levels deeper than 0.1 eV were 0.3 eV from measured ones on average, and anion vacancies' 0.5 eV."}}, "run_times": {"this_property": ["Our DFT code, r²SCAN single point (18 atoms, 32 k-points): 17 s on 4 vCPUs (AMD EPYC).", "Our DFT code, HSE06 single point (18 atoms, 32 k-points): 71 s on 16 vCPUs (AMD EPYC).", "Our DFT code, r²SCAN single point with band energies (18 atoms, 64 k-points, bands at 4 k-points): 28 s on 4 vCPUs (AMD EPYC).", "Our DFT code, r²SCAN DFPT Γ-point phonons, permittivity and Born charges with their ground state (18 atoms, 36 k-points, further k-points of its own for the field's response): 55 s on 16 vCPUs (Intel Xeon).", "pydefect, finite-size charge corrections, 20 runs: 2 to 3 s each on 4 vCPUs, summing to 43 s.", "Its runs, timed or not, include those on the perfect crystal, and the semilocal search for the defect's structures."]}}